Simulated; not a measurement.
{"formula": "TlGaSnSe3", "space_group": "Cmcm", "property": "electric field gradients and quadrupole couplings", "method": {"name": "r²SCAN+rVV10", "program": "dft", "known_error": "These runs use's own PAW data, which differ from the ground state's."}, "notes": ["The gradients are for atoms at rest. Vzz is the tensor's principal value of largest size. A coupling is the size of eQVzz/h, for the isotope's tabulated quadrupole moment Q (Stone, IAEA, INDC(NDS)-0833, 2021). A site's number counts its element's sites in the structure's order.", "Spin–orbit coupling is left out, which can move the gradients at and beside Tl and Sn. In our tests it moved some heavy elements' by next to nothing, and Bi's in Bi₂Se₃ by over half.", "We haven't compared a gradient at Tl with measurement, so the known error doesn't cover it."], "caution": "Some of these results are doubtful; see the notes after them.", "values": {"sites": {"Tl": {"Vzz_1e21_V_per_m2": -1.59, "asymmetry": 0.49}, "Ga": {"Vzz_1e21_V_per_m2": -6.82, "asymmetry": 0.45, "Vzz_axis": "along c", "isotope": "69Ga", "quadrupole_coupling_size_MHz": 28.2, "highest_NQR_line_MHz": 14.6}, "Sn": {"Vzz_1e21_V_per_m2": 3.51, "asymmetry": 0.17}, "Se1": {"Vzz_1e21_V_per_m2": 12.8, "asymmetry": 0.09}, "Se2": {"Vzz_1e21_V_per_m2": 15.1, "asymmetry": 0.45}}}, "structure": {"cell": {"a": 4.1, "b": 14.319, "c": 11.402}, "sites": [["Tl", "4c", 0, 0.2558, 0.25], ["Ga", "4c", 0, 0.548, 0.25], ["Sn", "4a", 0, 0, 0], ["Se", "4c", 0, 0.9427, 0.25], ["Se", "8f", 0, 0.3614, 0.5753]], "relaxed_in": "r²SCAN+rVV10", "starting_structure": "a calculated one from the Open Quantum Materials Database"}, "ground_state": {"method": "r²SCAN+rVV10", "program": "dft", "energy_above_hull_meV_per_atom": 76, "magnetic_order": "none"}, "notes_on_the_results": {"notes": ["By Löwdin's projections in the DFT code, Ga's p orbital along the axis of Vzz holds 0.61 electrons, and the two across it 0.57 each on average. These counts move charge from anions to cations, so they compare only between sites with like neighbours, and to about 0.03 electron. In our tests an imbalance of under 0.2 electron followed the gradient poorly.", "At Tl, Sn, Se1 and Se2, a coarser mesh of k-points may change the gradient by up to a quarter, or by 0.04 × 10²¹ V/m² where it is small.", "The remaining notes are on the crystal's structure and ground state.", "The ground state's bands, in r²SCAN+rVV10, touch or overlap only slightly, and that functional can close a real gap."]}, "run_times": {"this_property": ["r²SCAN+rVV10 single point with electric field gradients (12 atoms, 648 k-points): 76 s on 4 vCPUs (Intel Xeon).", "r²SCAN+rVV10 single point with electric field gradients on a coarser k-mesh as a check (12 atoms, 288 k-points): 52 s on 4 vCPUs (Intel Xeon).", "r²SCAN+rVV10 single point (12 atoms, 108 k-points): 33 s on 4 vCPUs (Intel Xeon).", "Together these used 11 vCPU-minutes."]}}